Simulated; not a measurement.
{"formula": "La2CoPtN", "space_group": "P4/mmm", "property": "plasma frequency and Fermi velocity", "method": {"name": "r²SCAN", "program": "The DFT code and BoltzTraP2 26.3.1", "known_error": "In our tests on 28 metals, its plasma frequencies missed the measured ones by 13% in the median and were mostly too high, most of all in the magnets Fe and FeSn, at 1.7 and 2.6 times the measured."}, "notes": ["BoltzTraP2 interpolated the bands from 1190 irreducible k-points. The sums over the Fermi surface are at 300 K, without spin–orbit coupling, averaged over magnetic domains. The plasma frequency is Drude's, unscreened. All electrons are taken to have one mean free path λ, which isn't calculated. Correlations that make electrons heavier are left out.", "These are the figures of the magnetic order that is given, and can change much with that order.", "The remaining notes are on the crystal's structure and ground state.", "r²SCAN can give a metal moments that are too large, or that the real one lacks, and can choose the wrong order.", "r²SCAN puts the magnetic metals Cr, Fe and Co too low in energy beside many of their compounds, so this crystal's energy above the hull may be too high."], "values": {"plasma_frequency_eV": 3.47, "rms_fermi_velocity_1e5_m_per_s": 5.31, "resistivity_times_mean_free_path_1e-16_ohm_m2": 22.4, "lowest_plasma_frequency_eV": 3.16, "highest_plasma_frequency_eV": 4.02, "resistivity_times_mean_free_path_along_best_axis_1e-16_ohm_m2": 17.2, "resistivity_times_mean_free_path_along_worst_axis_1e-16_ohm_m2": 26.4}, "structure": {"cell": {"a": 5.198, "c": 3.655}, "sites": [["La", "2e", 0, 0.5, 0.5], ["Co", "1a", 0, 0, 0], ["Pt", "1c", 0.5, 0.5, 0], ["N", "1b", 0, 0, 0.5]], "relaxed_in": "r²SCAN", "starting_structure": "a calculated one from the Alexandria database"}, "ground_state": {"method": "r²SCAN", "program": "dft", "energy_above_hull_meV_per_atom": 135, "magnetic_order": "antiferromagnetic"}, "notes_on_the_results": {"notes": ["The plasma frequency is 3.16 eV in the ab plane and 4.02 along c, with a root mean square of 3.47. On their own k-mesh, these sums have 0.32 states per eV and atom at the Fermi level.", "The resistivity times λ is 26.4 × 10⁻¹⁶ Ω m² in the ab plane and 17.2 along c, with a harmonic mean of 22.4."]}, "run_times": {"this_property": ["r²SCAN single point with band energies, 8 runs (10 atoms, 512 k-points, spin-polarised): from 29 s (bands at 595 k-points) to 92 s (bands at 195 k-points) on 16 vCPUs, summing to 8.2 min.", "BoltzTraP2, band interpolation and Boltzmann transport, 4 runs (10 atoms, 14 bands): from 3 s (80 irreducible k-points) to 9 s (1,190 irreducible k-points) on 4 vCPUs (AMD EPYC), summing to 21 s.", "Together these used 2.2 vCPU-hours."]}}